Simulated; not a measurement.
{"step": "Mo((CH3)3CN)* + O* → Mo(CH3C(CH2)(CH3)N)* + OH*", "face": "Mo(111)", "about": "Part of a network of reactions for the thermal atomic layer deposition of Mo on itself. The slab was cut from the crystal at rev-vdW-DF2's lattice (a = 3.149 Å), and is 9.7 Å thick, with its lowest 50% of atoms held. In rev-vdW-DF2 its surface energy is 8% above that of the lowest face that was tried, (110). In rev-vdW-DF2's tests of this slab with Cl, CO and an adatom, a finer k-mesh than the energies' moved an energy of adsorption by up to 0.03 eV (1.5%), a wider cell (where the site was the same) by 0.010 eV (0.6%), and more held layers by 0.06 eV (3.7%), where the percentages are of those energies' mean size.", "method": "Plane-wave PAW DFT in our DFT code. rev-vdW-DF2 made the structures and vibrations, from starts that learned potentials proposed, and r²SCAN+rVV10, optB88-vdW and RPBE are single points on those structures. optB88-vdW is close kin to rev-vdW-DF2, so their agreement shows little, and RPBE has no dispersion, so it binds large fragments too weakly. A star marks what is adsorbed. Each fragment is alone in its cell on a clean face, where a film that grows is crowded and rough. Energies are electronic, with no zero-point energy unless they say so. The slab is Mo84, with its lowest 42 atoms held, in a cell of 1.20 nm² by 27.5 Å, with a dipole correction. Its k-mesh is 2×2 shifted for structures and 3×3 shifted for energies, which are extrapolated from a Gaussian smearing of 0.2 eV. Each energy had a search for lower electronic states. rev-vdW-DF2's also tested for a magnet, and the other methods have spin only where it found one. Wavenumbers are with the slab held still, so by the reduced mass the stretch of a bond to one of its atoms is too low, by up to about half where that atom is much the lighter. Reactants and products are each at their lowest found, and apart, from runs that aren't among those timed here. Atoms count as bonded within 1.22 times the sum of their covalent radii plus 0.1 Å, and hollows of different stacking aren't told apart.", "search": "The learned potential PET-MAD began 18 scans and 40 guesses with the bonds half made, and refined the lowest, which it also tried at 24 other places. Another learned potential climbed from 32 copies of the lowest tops. DFT tried 2 of the lowest paths, and a lower one may exist. Moves between sites and conformers are taken to be faster than the step. One calculator jumped between all these structures, which is the likely cause of any warning on its trajectory's energy.", "known_errors": ["Against 15 barriers of small molecules on Ru, Rh, Ir and NiAl, derived from measurements (three are those of functionals that match molecular beams, one of them RPBE), the mean absolute error was 0.41 eV (46% of the mean size) in rev-vdW-DF2, 0.50 (55%) in r²SCAN+rVV10, 0.35 (39%) in optB88-vdW and 0.16 (18%) in RPBE. On average rev-vdW-DF2 put the 7 from the gas 0.56 eV (77%) too low, the 5 splittings on the surface 0.29 eV (31%) too low and the 3 recombinations 0.28 eV (22%) too high. In rev-vdW-DF2, 29 differences between them of over 0.2 eV (0.87 on average) were 58% off, and 86% had the right sign. So rev-vdW-DF2 missed our pass mark (0.2 eV and 25%, with differences under 50% off and 85% right in sign). RPBE met it. Trends between faces are barely tested. No measured case had a halogen, a precursor or a large ligand, or was on Mo or a silicide.", "In all 26 whole reactions that were checked against tabulated enthalpies (of metal halides, carbonyls and RuO₄), all four methods put the way from the gaseous precursor to the film too far uphill, by a mean 1.6 to 1.9 eV a molecule (47% to 57% of the mean size). Their spread doesn't show this error, and how it's shared among the steps is unknown.", "A random 162 steps were searched again on PET-MAD alone, about three times as hard and from another seed. In rev-vdW-DF2 its top was over 0.1 eV lower (about 14% of a typical barrier) in 24, and that much higher in 11. Only 10 of the lower ones were converged saddles that lead to the products, and those were at most 0.5 eV lower.", "As a test of the program alone, VASP made r²SCAN+rVV10 single points on the same structures for 1099 steps of smaller fragments without spin. Its barriers differed from our DFT code's by a mean 0.004 eV (0.6% of their mean size), and by at most 0.03."], "outcome": "The top is a saddle that was converged on DFT's forces, with a negative curvature along its mode. DFT relaxations from its two sides gave the structures before and after it. Those could stop at 0.05 eV/Å, so either may be a shelf and no true minimum.", "top_above_the_reactants_eV": {"rev-vdW-DF2": 1.1, "r²SCAN+rVV10": 1.16, "optB88-vdW": 1.13, "RPBE": 1.07, "range": "0.09 eV, 8% of their mean size (0.06 eV without RPBE)"}, "reaction_energy_eV": {"rev-vdW-DF2": 0.53, "r²SCAN+rVV10": 0.46, "optB88-vdW": 0.58, "RPBE": 0.45, "range": "0.13 eV, 26% of their mean size (0.12 eV without RPBE)", "signs": "agree"}, "rates": {"about": "By transition-state theory, at kT/h over the highest in free energy of the top and the two sides, with no tunnelling, diffusion or count of equivalent paths. Where two fragments meet, a constant is per site, and is to be multiplied by both coverages. The adsorbate's atoms vibrate harmonically on a rigid slab, with imaginary modes and those under 50 cm⁻¹ raised to that, which understates the entropy of what is loosely bound.", "°C": [200, 300, 400], "forward": {"rev-vdW-DF2_zero_point_change_to_the_top_eV": -0.16, "rev-vdW-DF2_prefactor_over_the_top_at_300_°C_per_s": "2.3e+12", "log10_rate_constant_per_s": {"rev-vdW-DF2": [2.3, 4.1, 5.4], "r²SCAN+rVV10": [1.7, 3.6, 4.9], "optB88-vdW": [2.0, 3.9, 5.2], "RPBE": [2.7, 4.4, 5.7], "range": [1.0, 0.8, 0.8], "range_without_RPBE": [0.6, 0.5, 0.5]}}, "backward": {"rev-vdW-DF2_zero_point_change_to_the_top_eV": -0.11, "rev-vdW-DF2_prefactor_over_the_top_at_300_°C_per_s": "3.6e+12", "log10_rate_constant_per_s": {"rev-vdW-DF2": [7.6, 8.5, 9.1], "r²SCAN+rVV10": [6.2, 7.3, 8.1], "optB88-vdW": [7.9, 8.7, 9.3], "RPBE": [7.1, 8.1, 8.8], "range": [1.7, 1.4, 1.2], "range_without_RPBE": [1.7, 1.4, 1.2]}}}, "in_rev-vdW-DF2": {"apart": {"Mo((CH3)3CN)*": "Mo to 7 Mo; N to 2 Mo", "O*": "O to 4 Mo", "Mo(CH3C(CH2)(CH3)N)*": "Mo to 7 Mo; C to 1 Mo; N to 2 Mo", "OH*": "O to 2 Mo"}, "along_the_path": {"before": {"eV_against_the_top_on_the_structures_mesh": -0.91, "parting_C7–H9_Å": 1.12, "forming_H9–O16_Å": 2.42, "bonded": "Mo to 7 Mo; C to 1 Mo; N to 2 Mo; O to 2 Mo"}, "top": {"eV_against_the_top_on_the_structures_mesh": 0.0, "parting_C7–H9_Å": 1.48, "forming_H9–O16_Å": 1.24, "bonded": "Mo to 7 Mo; C to 1 Mo; H to 1 Mo; N to 2 Mo; O to 2 Mo"}, "after": {"eV_against_the_top_on_the_structures_mesh": -0.54, "parting_C7–H9_Å": 2.81, "forming_H9–O16_Å": 0.98, "bonded": "Mo to 7 Mo; C to 1 Mo; N to 2 Mo; O to 2 Mo"}}, "at_the_top": {"bonds_to_the_slab_Å": {"Mo1–Mo(s)": [2.41, 2.6, 2.75, 2.82, 2.88, 3.08, 3.1], "C7–Mo(s)": [2.32], "H10–Mo(s)": [2.1], "N15–Mo(s)": [2.08, 2.17], "O16–Mo(s)": [2.02, 2.1]}, "own_bonds_Å": {"C2–C6": 1.54, "C6–C7": 1.55, "C6–C11": 1.54, "Mo1–N15": 2.1, "C6–N15": 1.49, "H9–O16": 1.24}, "bader_charge_e": -1.74, "bader_charges_e": {"Mo1": 0.23, "C2": 0.0, "C6": 0.35, "C7": -0.37, "C11": 0.01, "N15": -1.21, "O16": -1.11}, "work_function_eV": {"clean": 4.27, "with_it": 4.0}, "d_band_centre_of_the_bonded_atoms_when_clean_eV": -0.16, "largest_move_of_a_slab_atom_Å": 0.13, "wavenumbers_cm-1": "1439i 69 107 129 146 167 189 206 217 246 253 272 303 333 361 407 501 506 535 571 647 782 885 901 916 973 989 1080 1127 1160 1218 1238 1301 1333 1355 1384 1417 1424 1437 1441 2568 2910 2913 2916 2974 2977 2995 3000", "structure_Å": "Mo1 0.00 0.00 0.85; C2 3.49 0.35 3.09; H3 2.95 -0.58 3.35; H4 3.99 0.73 4.00; H5 4.27 0.10 2.35; C6 2.52 1.39 2.52; C7 3.28 2.70 2.19; H8 3.77 3.07 3.11; H9 4.59 2.45 1.55; H10 2.47 3.48 2.03; C11 1.42 1.69 3.56; H12 0.88 0.76 3.82; H13 0.69 2.41 3.15; H14 1.85 2.10 4.48; N15 1.87 0.83 1.31; O16 5.78 2.28 1.23; Mo(s) -0.06 -0.14 -1.56; Mo(s) 0.77 -2.59 -0.67; Mo(s) 1.69 1.81 -0.62; Mo(s) -2.66 0.32 -0.67; Mo(s) 2.54 -0.69 0.06; Mo(s) -1.76 -2.06 0.09; Mo(s) -0.99 2.27 0.06; Mo(s) 3.31 3.76 0.13; Mo(s) 5.81 3.24 -0.64; Mo(s) 6.60 0.83 0.09"}}, "run_times": ["a search for a fragment's poses with the learned potential PET-MAD (99 atoms): 557 s on 16 vCPUs (AMD EPYC).", "a search for a step's saddles with the learned potential PET-MAD (100 atoms): 853 s on 16 vCPUs (Intel Xeon).", "rev-vdW-DF2 search for a saddle and its ends in our DFT code, with the learned potential PET-MAD choosing the steps (100 atoms): 1,322 s on 16 vCPUs (AMD EPYC).", "rev-vdW-DF2 relaxation of a slab in our DFT code (84 atoms): 71 s on 16 vCPUs (Intel Xeon).", "rev-vdW-DF2 single point on a slab in our DFT code, with a search for lower electronic states, 3 runs (84 to 100 atoms): 73 to 1,086 s each on 16 vCPUs (AMD EPYC, Intel Xeon).", "r²SCAN+rVV10 single point on a slab in our DFT code, with a search for lower electronic states, 2 runs (84 to 100 atoms): 220 to 276 s each on 16 vCPUs (AMD EPYC).", "optB88-vdW single point on a slab in our DFT code, with a search for lower electronic states, 2 runs (84 to 100 atoms): 70 to 252 s each on 16 vCPUs (AMD EPYC, Intel Xeon).", "RPBE single point on a slab in our DFT code, with a search for lower electronic states, 2 runs (84 to 100 atoms): 80 to 170 s each on 16 vCPUs (AMD EPYC, Intel Xeon).", "searches for saddles and their ends with a learned potential, and not DFT (100 atoms): 27 s on one shared H100.", "rev-vdW-DF2 force constants of an adsorbate by finite differences in our DFT code, 3 runs (100 atoms): 900 to 1,299 s each on 16 vCPUs (AMD EPYC, Intel Xeon)."]}